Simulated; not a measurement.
{"title": "A matched pair for the selective deposition of HfO₂: HfI₄, with Si(nPr)(OMe)₃ as the inhibitor, on Ru(0001) and on HfO₂", "precursor": "HfI₄ [hafnium tetraiodide]", "inhibitor": "Si(nPr)(OMe)₃ [trimethoxy(propyl)silane]", "co-reactant": "H₂O [water]", "series": ["Selective deposition: each precursor, after Si(nPr)(OMe)₃ [trimethoxy(propyl)silane], on two surfaces. The first is bare Ru(0001), and the second is amorphous HfO₂ with 6.7 OH per nm²", "Selective deposition: HfI₄ [hafnium tetraiodide], after each inhibitor, on two surfaces. The first is bare Ru(0001), and the second is amorphous HfO₂ with 6.7 OH per nm²"], "method": "Plane-wave PAW DFT, on periodic slabs. Learned potentials quenched any glass and proposed the poses and paths, and r²SCAN+rVV10 refined the lowest, so it gives the structures, bond lengths and charges. The other functionals' energies are single points on those structures, with hybrids only where the slab has a gap. A lower pose or path may exist, and only a few sorts of first reaction were searched. On a layer those were up to three sorts at what is left of the surface, and one attack on the inhibitor.", "known_errors": "Such calculations failed our test of whether they predict a measured selectivity. A kinetic rule, which we fixed beforehand, turned their energies into a call of growth on one surface, on the other, or with no selectivity. It was right for 22 of 50 published cases (44%), where always saying “no selectivity” is right for 25. Of the 25 selective cases it got 6 and had 3 backwards, and it called 9 of the other 25 selective. Where all the functionals agreed it was right for 19 of 38. On 24 further cases it got 11, as does that same guess. This tests the slabs, the energies and that rule together, and says nothing of any one energy's accuracy. The simpler comparisons of rates that are given here weren't tested themselves, and neither they nor the methods' agreement should be read as a forecast of whether or where a film grows. Each surface is one small, ideal patch, which is taken to stay as it is. A rate is that of the most reactive site that was found, however scarce, so a face with few such sites can seem as reactive as one with many. Steps, grain boundaries, dirt, later reactions, the precursor's decomposition in the gas and the growth of nuclei are left out, so a ratio of first steps' rates isn't a film's selectivity. This method's transition states missed our check against measurements: r²SCAN+rVV10 put 18 of 19, mostly of small molecules on silicon and metals, lower against the gas than experiments do, and was off by 0.38 eV on average (76% of their mean size, or 3.7 decades in a rate at 250 °C), and rev-vdW-DF2 by 0.30 eV (59%). A second check judged r²SCAN+rVV10's mean errors by pass marks that we fixed beforehand. Its measurements are mostly of small molecules, and its desorptions mostly of weakly bound ones, near 200 K. The 55 free-energy barriers to desorption from metals were 22% off, mostly too high, which passes, but is no better than guessing one value for all (rev-vdW-DF2 was 30% off, mostly too low, and misses). Without Au and Ag r²SCAN+rVV10's error is 32%, which would miss. The 31 on bare oxides and graphite were 18% off, which passes (rev-vdW-DF2 was 29% off, and misses). The 20 prefactors of desorption were 1.5 decades off, mostly too high, which only just passes, but is no better than guessing one value for all. The 16 free-energy barriers to a first reaction on metals were 26% off, mostly too low, which misses (rev-vdW-DF2 was 26% off, mostly too low, and misses). The 14 free-energy barriers to a layer's decomposition on metals were 51% off, mostly too high, which misses, and is no better than guessing one value for all (rev-vdW-DF2 was 50% off, and misses). The worst was four times too high, in a perfect layer that left its fragments no free site, and 3 more layers gave no value. The 10 chances that a precursor reacts at a collision were 4.2 decades off, too high in 8, which misses, and is no better than guessing one value for all (rev-vdW-DF2 was 4.0 decades off, too high in 8, and misses). About half of those references are our estimates from the dose that saturates a face, whereas the calculation is for its best site. The 12 chances that H₂ or CH₄ reacts at a collision with a metal were 1.6 decades off, too high in 12, which passes (rev-vdW-DF2 was 1.0 decades off, too high in 10, and passes). The 43 full layers' densities were 27% off, which misses. On metals the outcome was right for 42 of 43 molecules that react on heating, and 18 of 27 that leave whole, which misses. Another 5 of its slowest cases hadn't ended. No rate was checked for a precursor of Mo, Ru or Hf, on a native oxide, or for any precursor on a layer.", "definitions": "Energies are electronic ones, in eV, with no zero-point term. A binding energy, a top and a reaction energy count from the surface and the molecule apart, and are negative where they lie lower. A reaction's top is its highest saddle, or what stands in for one, and its products may lie higher still. Its barrier is that top above the whole molecule's bound state, as it's given. No barrier was searched between that state and the gas or a path's start, so the desorption barrier is taken as the binding's size. A reaction's values are those of the site where its path was followed, and its product may lie lower at another. A table of the fastest reaction's rates takes each method's own fastest at each temperature. But on a layer each reaction's way in from the gas was followed too, and gives the top where it's the harder step. A layer's loss counts from the intact layer, with any co-reactant apart. It's that of one of the better-held molecules, so a weaker one may go sooner, and the last ones later. A method that has no value for it is given r²SCAN+rVV10's in the fates. Those and the uptakes are a freshly dosed layer's, before any co-reactant. A star marks what is bound to the surface, and ·H a molecule or ligand that has taken up a hydrogen.", "rates": {"about": "Rates are by transition-state theory, from each named method's energies on r²SCAN+rVV10's structures, with a value for each temperature. The spread is the range of the methods' logarithms. rev-vdW-DF2 and optB88-vdW are close kin, so their agreement shows little. Gases are ideal, with their translation, rigid rotation, symmetry number and spin. Calculated vibrations are r²SCAN+rVV10's harmonic ones, of the whole molecule and of the surface's light atoms that it engages. A small imaginary one counts as real, and any under 50 cm⁻¹ is raised to that. Vibrations from the clean face are r²SCAN+rVV10's harmonic ones for the same sort of state without the inhibitor, so they leave out any entropy that crowding takes. Estimated vibrations come from a rule of ours, which turns a gas's rigid motions into soft vibrations and is fitted to calculated ones, so their prefactors are only typical ones. On 919 calculated states, most of them outside that fit, it misses the free energy's thermal part by 12% on average (about 13-fold in a rate at 280 °C), and by far more with bulky ligands, so it's shifted to match a like calculated state where there is one. Every site is taken to cover 0.2 nm², to match the calculated one, to ignore its neighbours and to trap each molecule that strikes it while it's empty. Desorption follows from that by detailed balance. “At once” marks a constant over kT/h, about 10¹³ s⁻¹, where this theory fails and no spread is given. A reaction's rate is how fast an unreacted site is converted for good, if that were its only reaction. A product can fall back until its by-product leaves, or until a further step uses it up, which is assumed to take a second. Only the time that a site spends unreacted is counted, so a rate can exceed that step's. A layer's group that leaves as a molecule counts as lost only once it's in the gas. An H atom that splits off an arriving molecule on a metal is assumed not to return. The rate includes the wait for a molecule, so it can't exceed the collisions, and methods that all reach that limit may still differ on the barrier. Tunnelling, other conformers and a weakly bound molecule's free gliding are left out, so the spread isn't the whole error. These are single steps on an ideal face, and not rates of growth.", "celsius": [150, 250, 350], "pressures_Pa": {"precursor": 10, "inhibitor": 100, "co-reactant": 100}}, "surfaces": {"Ru(0001)": {"is": "bare Ru(0001)", "work_function_eV": {"r²SCAN+rVV10": 5.15}}, "HfO₂": {"is": "amorphous HfO₂ with 6.7 OH per nm²", "note": "This is one patch of 1.2 nm² of one glass, whose sites differ from each other and from other patches'.", "slab's_band_edges_from_the_vacuum_eV": {"r²SCAN+rVV10": {"highest_filled": -5.69, "lowest_empty": -1.4}, "HSE06-D3(BJ)": {"highest_filled": -6.39, "lowest_empty": -1.07}}}}, "precursor_on_the_clean_surfaces": {"Ru(0001)": {"cell": "1.01 nm², 64 atoms before the gas, 3×3 k-points and 510 eV", "whole_molecule": {"held_by": "4 bonds between its Hf and the face's Ru and 10 bonds between its I and the face's Ru", "shortest_distances_Å": {"its Hf to the face's Ru": 2.44, "its I to the face's Ru": 2.74}, "its_most_stretched_bond": "Hf–I, by 19%", "bader_charge_of_the_bound_molecule_e": 0.06, "binding_energy_eV": {"r²SCAN+rVV10": -5.67, "rev-vdW-DF2": -5.01, "optB88-vdW": -4.68, "spread": "0.99 eV (17%)"}, "vibrations": "calculated", "desorption": {"log10_prefactor_per_second_at_250_C": 17.5, "log10_rate_constant_per_second": {"r²SCAN+rVV10": [-48.7, -36.0, -27.4], "rev-vdW-DF2": [-40.9, -29.7, -22.1], "optB88-vdW": [-36.9, -26.5, -19.4], "spread": [11.8, 9.5, 8.0]}}}, "fastest_reaction_by_r²SCAN+rVV10_at_250_C": {"equation": "HfI₄ → HfI₃* + I*", "doubts": ["Some of these results are doubtful; see the notes after them."], "sort": "scission of its Hf–I bond", "lengths_at_its_top_Å": {"Hf–I, parting": 3.47}, "bader_charge_of_the_gas's_atoms_at_its_end_e": 0.1, "reaction_energy_eV": {"r²SCAN+rVV10": -5.75, "rev-vdW-DF2": -5.07, "optB88-vdW": -4.72, "spread": "1.03 eV (18%)"}, "vibrations": "calculated", "log10_prefactor_per_second_at_250_C": 12.1, "notes_on_the_results": {"doubts": ["By r²SCAN+rVV10 at 250 °C its product mostly falls back, so its rate rests on the assumed further step, and would be higher if that is quicker, as when its parts move apart on the metal or one of them desorbs.", "Its reaction energy is that of a lower form of the product, to which no way was calculated."]}}}, "HfO₂": {"cell": "1.19 nm², 105 atoms before the gas, 1×1 k-points and 540 eV", "whole_molecule": {"held_by": "2 bonds between its Hf and the face's O, 1 bond between its I and the face's Hf and 1 hydrogen bond between its I and the face's H", "shortest_distances_Å": {"its Hf to the face's O": 2.12, "its I to the face's Hf": 3.34, "its I to the face's H": 2.65}, "its_most_stretched_bond": "Hf–I, by 9%", "bader_charge_of_the_bound_molecule_e": -0.06, "binding_energy_eV": {"r²SCAN+rVV10": -2.93, "rev-vdW-DF2": -2.4, "optB88-vdW": -2.66, "HSE06-D3(BJ)": -3.43, "ωB97M-V": -3.24, "spread": "1.03 eV (35%)"}, "vibrations": "calculated", "desorption": {"log10_prefactor_per_second_at_250_C": 18.2, "log10_rate_constant_per_second": {"r²SCAN+rVV10": [-15.3, -8.9, -4.6], "rev-vdW-DF2": [-9.0, -3.8, -0.3], "optB88-vdW": [-12.1, -6.3, -2.4], "HSE06-D3(BJ)": [-21.3, -13.7, -8.6], "ωB97M-V": [-19.0, -11.9, -7.1], "spread": [12.3, 9.9, 8.3]}}}, "fastest_reaction_by_r²SCAN+rVV10_at_250_C": {"equation": "O–H* + HfI₄ → O–HfI₃* + HI", "sort": "exchange of its I with the face's O–H", "lengths_at_its_top_Å": {"O–H, parting": 1.58, "H–I, forming": 1.71, "Hf–O, forming": 1.9}, "reaction_energy_with_the_by_product_in_the_gas_eV": {"r²SCAN+rVV10": -1.89, "rev-vdW-DF2": -1.6, "optB88-vdW": -1.78, "HSE06-D3(BJ)": -2.25, "ωB97M-V": -2.11, "spread": "0.65 eV (34%)"}, "desorption_barrier_of_the_by_product_eV": {"r²SCAN+rVV10": 0.52, "rev-vdW-DF2": 0.42, "optB88-vdW": 0.55, "HSE06-D3(BJ)": 0.69, "ωB97M-V": 0.59, "spread": "0.27 eV (52%)"}, "vibrations": "calculated and estimated", "log10_prefactor_per_second_at_250_C": 12.4}, "other_reactions": [{"equation": "HfI₄ → HfI₃* + I*", "r²SCAN+rVV10": {"reaction_energy_eV": -2.54}, "notes_on_the_results": {"doubts": ["At 250 °C its product mostly falls back."]}}]}}, "inhibitor_on_the_clean_surfaces": {"Ru(0001)": {"cell": "1.01 nm², 64 atoms before the gas, 3×3 k-points and 540 eV", "whole_molecule": {"held_by": "2 bonds between its O and the face's Ru", "shortest_distances_Å": {"its O to the face's Ru": 2.26}, "bader_charge_of_the_bound_molecule_e": -0.05, "binding_energy_eV": {"r²SCAN+rVV10": -1.86, "rev-vdW-DF2": -1.43, "optB88-vdW": -1.58, "spread": "0.43 eV (23%)"}, "vibrations": "calculated", "desorption": {"log10_prefactor_per_second_at_250_C": 20.2, "log10_rate_constant_per_second": {"r²SCAN+rVV10": [-1.2, 2.9, 5.6], "rev-vdW-DF2": [3.9, 7.0, 9.1], "optB88-vdW": [2.1, 5.6, 7.9], "spread": [5.1, 4.1, 3.5]}}}, "fastest_reaction_by_r²SCAN+rVV10_at_250_C": {"equation": "Si(nPr)(OMe)₃ → C₆H₁₅O₃Si* + H*, by C–H scission", "doubts": ["Some of these results are doubtful; see the notes after them."], "sort": "scission of one of its C–H bonds", "lengths_at_its_top_Å": {"C–H, parting": 1.5}, "bader_charge_of_the_gas's_atoms_at_its_end_e": -0.64, "reaction_energy_eV": {"r²SCAN+rVV10": -2.33, "rev-vdW-DF2": -1.81, "optB88-vdW": -1.79, "spread": "0.54 eV (23%)"}, "vibrations": "calculated and estimated", "log10_prefactor_per_second_at_250_C": 11.0, "notes_on_the_results": {"doubts": ["By r²SCAN+rVV10 at 250 °C its H could return within a second, so its rate holds only if that H is carried off.", "Its reaction energy is that of a lower form of the product, to which no way was calculated."]}}, "other_reactions": [{"equation": "Si(nPr)(OMe)₃ → Si(nPr)(OMe)₂* + OMe*", "doubts": ["Some of these results are doubtful; see the notes after them."], "r²SCAN+rVV10": {"reaction_energy_eV": -2.34}, "notes_on_the_results": {"doubts": ["At 250 °C its product mostly falls back.", "Its reaction energy is that of a lower form of the product, to which no way was calculated."]}}]}, "HfO₂": {"cell": "1.19 nm², 105 atoms before the gas, 1×1 k-points and 540 eV", "whole_molecule": {"held_by": "1 bond between its O and the face's Hf and 1 hydrogen bond between its O and the face's H", "shortest_distances_Å": {"its O to the face's Hf": 2.37, "its O to the face's H": 1.99}, "bader_charge_of_the_bound_molecule_e": 0.01, "binding_energy_eV": {"r²SCAN+rVV10": -1.54, "rev-vdW-DF2": -1.2, "optB88-vdW": -1.58, "HSE06-D3(BJ)": -1.63, "ωB97M-V": -1.67, "spread": "0.47 eV (31%)"}, "vibrations": "calculated", "desorption": {"log10_prefactor_per_second_at_250_C": 20.7, "log10_rate_constant_per_second": {"r²SCAN+rVV10": [3.7, 7.0, 9.2], "rev-vdW-DF2": [7.8, 10.3, 12.0], "optB88-vdW": [3.3, 6.7, 8.9], "HSE06-D3(BJ)": [2.7, 6.2, 8.5], "ωB97M-V": [2.2, 5.7, 8.1], "spread": [5.6, 4.6, 3.9]}}}, "fastest_reaction_by_r²SCAN+rVV10_at_250_C": {"equation": "O–H* + Si(nPr)(OMe)₃ → O–Si(nPr)(OMe)₂* + MeOH", "sort": "exchange of its OMe with the face's O–H", "lengths_at_its_top_Å": {"O–H, parting": 1.24, "Si–O, parting": 1.88, "H–O, forming": 1.19, "Si–O, forming": 1.64}, "reaction_energy_with_the_by_product_in_the_gas_eV": {"r²SCAN+rVV10": -0.8, "rev-vdW-DF2": -0.69, "optB88-vdW": -0.84, "HSE06-D3(BJ)": -0.94, "ωB97M-V": -0.83, "spread": "0.25 eV (31%)"}, "the_same_with_the_product_settled_to_a_lower_form_which_the_rates_do_not_use_eV": {"r²SCAN+rVV10": -1.09, "rev-vdW-DF2": -0.87, "optB88-vdW": -1.13, "HSE06-D3(BJ)": -1.22, "ωB97M-V": -1.2, "spread": "0.35 eV (32%)"}, "desorption_barrier_of_the_by_product_eV": {"r²SCAN+rVV10": 1.14, "rev-vdW-DF2": 1.02, "optB88-vdW": 1.12, "HSE06-D3(BJ)": 1.05, "ωB97M-V": 1.12, "spread": "0.12 eV (11%)"}, "vibrations": "calculated", "log10_prefactor_per_second_at_250_C": 10.9}, "other_reactions": [{"equation": "Si(nPr)(OMe)₃ → Si(nPr)(OMe)₂* + OMe*, with further changes of bonds", "r²SCAN+rVV10": {"reaction_energy_eV": -1.93}, "notes_on_the_results": {"doubts": ["At 250 °C its product mostly falls back.", "Bonds other than its own changed too, and the energies include that.", "A path with a saddle 0.19 eV lower was passed over, for its poorer product or its other stages."]}}]}}, "inhibitor_layers": {"Ru(0001)": {"form": "a layer of SiC₆H₁₅O₃ from Si(nPr)(OMe)₃, held by C–Ru and O–Ru bonds (Si(nPr)(OMe)₃ → SiC₆H₁₅O₃* + ½ H₂)", "molecules_in_the_cell": 3, "molecules_per_nm2": 1.9, "height_Å": 6.3, "bonds_to_the_face": {"C–Ru": {"for_each_molecule": 1.0, "mean_Å": 2.18}, "O–Ru": {"for_each_molecule": 2.0, "mean_Å": 2.29}}, "share_of_the_face_hidden_from_above": 0.91, "widest_opening_from_above_Å": 1.5, "widest_opening_with_one_missing_Å": 5.5, "energy_of_adding_the_first_eV": {"r²SCAN+rVV10": -1.76, "rev-vdW-DF2": -1.34, "optB88-vdW": -1.39, "spread": "0.42 eV (24%)"}, "loss_by_heat": {"equation": "C₆H₁₅O₃Si* → C₆H₁₄O₃Si + H*", "doubts": ["Some of these results are doubtful; see the notes after them."], "note": "In r²SCAN+rVV10 its top is crossed far faster than this, and the rate is set by the escape of what leaves.", "reaction_energy_with_the_by_product_adsorbed_eV": {"r²SCAN+rVV10": -0.1, "rev-vdW-DF2": -0.06, "optB88-vdW": 0.03, "spread": "0.13 eV (130%)"}, "reaction_energy_with_the_by_product_in_the_gas_eV": {"r²SCAN+rVV10": 2.07, "rev-vdW-DF2": 1.68, "optB88-vdW": 1.92, "spread": "0.39 eV (19%)"}, "vibrations": "calculated", "log10_rate_per_molecule_per_second": {"r²SCAN+rVV10": [-3.8, 1.1, 4.4], "rev-vdW-DF2": [1.3, 5.2, 7.8], "optB88-vdW": [-0.5, 3.7, 6.5], "spread": [5.1, 4.1, 3.4]}, "notes_on_the_results": {"doubts": ["The layer is crowded, in that its weakest molecule gains 0.7 eV less than a lone one in r²SCAN+rVV10. Any one molecule's loss can relieve that, so a fast loss may only thin the layer.", "Its molecules also rest on the face by a fully bonded N, O or S. Scissions at that atom weren't searched, so the layer may go far sooner than this."]}}, "loss_by_H₂O": {"equation": "C₆H₁₅O₃Si* + H₂O → Si(nPr)(OMe)₃ + OH*", "doubts": ["Some of these results are doubtful; see the notes after them."], "reaction_energy_with_the_by_product_in_the_gas_eV": {"r²SCAN+rVV10": 0.65, "rev-vdW-DF2": 0.42, "optB88-vdW": 0.59, "spread": "0.23 eV (35%)"}, "vibrations": "calculated", "log10_rate_per_molecule_per_second": {"r²SCAN+rVV10": [-4.7, -3.5, -2.8], "rev-vdW-DF2": [-6.5, -5.0, -4.0], "optB88-vdW": [-6.3, -4.9, -3.9], "spread": [1.8, 1.5, 1.2]}, "notes_on_the_results": {"doubts": ["The layer is crowded, in that its weakest molecule gains 0.7 eV less than a lone one in r²SCAN+rVV10. Any one molecule's loss can relieve that, so a fast loss may only thin the layer."]}}}, "HfO₂": {"form": "a layer of SiC₅H₁₃O₂ from Si(nPr)(OMe)₃, held by Si–O bonds, in place of some of the face's H (Si(nPr)(OMe)₃ + H* → SiC₅H₁₃O₂* + CH₄O)", "molecules_in_the_cell": 3, "molecules_per_nm2": 2.5, "height_Å": 4.5, "bonds_to_the_face": {"Si–O": {"for_each_molecule": 1.0, "mean_Å": 1.61}, "O–Hf": {"for_each_molecule": 0.7, "mean_Å": 2.52}}, "hydrogen_bonds": {"the face's O–H to its O": {"for_each_molecule": 0.7, "mean_Å": 1.82}}, "share_of_the_face_hidden_from_above": 0.96, "widest_opening_from_above_Å": 1.4, "widest_opening_with_one_missing_Å": 4.1, "face's_protons_left_in_the_cell": {"O–H": 5}, "energy_of_adding_the_first_eV": {"r²SCAN+rVV10": -1.0, "rev-vdW-DF2": -0.85, "optB88-vdW": -1.1, "HSE06-D3(BJ)": -1.19, "ωB97M-V": -1.07, "spread": "0.34 eV (34%)"}, "loss_by_heat": {"equation": "C₅H₁₃O₃Si* + H* → C₅H₁₄O₃Si", "doubts": ["Some of these results are doubtful; see the notes after them."], "note": "In r²SCAN+rVV10 its top is crossed far faster than this, and the rate is set by the escape of what leaves.", "reaction_energy_with_the_by_product_adsorbed_eV": {"r²SCAN+rVV10": 1.12, "rev-vdW-DF2": 0.99, "optB88-vdW": 1.06, "HSE06-D3(BJ)": 1.07, "ωB97M-V": 1.21, "spread": "0.22 eV (20%)"}, "reaction_energy_with_the_by_product_in_the_gas_eV": {"r²SCAN+rVV10": 2.25, "rev-vdW-DF2": 1.91, "optB88-vdW": 2.3, "HSE06-D3(BJ)": 2.2, "ωB97M-V": 2.36, "spread": "0.45 eV (20%)"}, "vibrations": "calculated", "log10_rate_per_molecule_per_second": {"r²SCAN+rVV10": [-3.9, 1.1, 4.4], "rev-vdW-DF2": [0.2, 4.3, 6.5], "optB88-vdW": [-4.5, 0.5, 3.9], "HSE06-D3(BJ)": [-3.2, 1.6, 4.8], "ωB97M-V": [-5.2, 0.0, 3.4], "spread": [5.4, 4.3, 3.1]}, "notes_on_the_results": {"doubts": ["A stretch of its way has no located saddle, and a higher one may lie there.", "The layer is crowded, in that its weakest molecule gains 0.5 eV less than a lone one in r²SCAN+rVV10. Any one molecule's loss can relieve that, so a fast loss may only thin the layer."]}}, "loss_by_H₂O": {"equation": "C₅H₁₃O₃Si* + H₂O → C₅H₁₄O₃Si + OH*", "doubts": ["Some of these results are doubtful; see the notes after them."], "reaction_energy_with_the_by_product_in_the_gas_eV": {"r²SCAN+rVV10": 0.92, "rev-vdW-DF2": 0.76, "optB88-vdW": 1.06, "HSE06-D3(BJ)": 0.99, "ωB97M-V": 1.02, "spread": "0.30 eV (33%)"}, "vibrations": "calculated", "log10_rate_per_molecule_per_second": {"r²SCAN+rVV10": [-0.5, -0.1, 0.2], "rev-vdW-DF2": [-1.5, -0.9, -0.6], "optB88-vdW": [-1.6, -0.5, -0.2], "HSE06-D3(BJ)": [-1.9, -1.3, -0.9], "ωB97M-V": [-1.8, -1.2, -0.7], "spread": [1.4, 1.2, 1.1]}, "notes_on_the_results": {"doubts": ["The layer is crowded, in that its weakest molecule gains 0.5 eV less than a lone one in r²SCAN+rVV10. Any one molecule's loss can relieve that, so a fast loss may only thin the layer."]}}}}, "precursor_on_a_full_layer": {"Ru(0001)": {"note": "These take the layer as given, though r²SCAN+rVV10 doesn't show it to stay at 250 or 350 °C.", "cell": "1.57 nm², with 175 atoms in the slab and its layer, 2×2 k-points and a cutoff of 540 eV", "whole_molecule": {"held_by": "no bond or hydrogen bond, going by distances", "shortest_distances_Å": {"its I to an inhibitor's H": 3.15}, "height_of_its_Hf_above_the_undisturbed_layer's_highest_heavy_atom_Å": 2.0, "bader_charge_of_the_bound_molecule_e": -0.07, "binding_energy_eV": {"r²SCAN+rVV10": -0.68, "rev-vdW-DF2": -0.61, "optB88-vdW": -0.85, "spread": "0.24 eV (35%)"}, "vibrations": "estimated", "desorption": {"log10_prefactor_per_second_at_250_C": 17.8, "log10_rate_constant_per_second": {"r²SCAN+rVV10": [11.0, 12.3, "at once"], "rev-vdW-DF2": [11.8, 13.0, "at once"], "optB88-vdW": [9.0, 10.7, 11.8], "spread": [2.8, 2.3, null]}}}, "fastest_reaction_by_r²SCAN+rVV10_at_250_C": {"doubts": ["Some of these results are doubtful; see the notes after them."], "sort": "scission of its Hf–I bond", "reaction_energy_eV": {"r²SCAN+rVV10": -3.14, "rev-vdW-DF2": -2.84, "optB88-vdW": -2.85, "spread": "0.30 eV (10%)"}, "vibrations": "from the clean face and estimated", "notes_on_the_results": {"doubts": ["A constrained structure stands in for its transition state, so its rate is rough.", "Its top is a structure with the precursor's bonds to the surface held as at the start of the learned potential's path, which was the highest point on its way in. That top, and so the barrier, are those of getting in between the inhibitors, and not of the change in bonds.", "The search moved inhibitors by up to 1.8 Å across the face, and the energies include that. No barrier to those moves was calculated, so the layer may block more than this shows.", "Other bonds changed too, or an inhibitor was pushed up, and the energies include that."]}}, "other_reactions": [{"doubts": ["Some of these results are doubtful; see the notes after them."], "r²SCAN+rVV10": {"reaction_energy_eV": -3.06}, "notes_on_the_results": {"doubts": ["Its top is a constrained structure, and no saddle.", "Its top is a structure with the precursor's bonds to the surface held as at the start of the learned potential's path, which was the highest point on its way in. That top, and so the barrier, are those of getting in between the inhibitors, and not of the change in bonds.", "Other bonds changed too, or an inhibitor was pushed up, and the energies include that."]}}]}, "HfO₂": {"note": "These take the layer as given, though r²SCAN+rVV10 doesn't show it to stay at 250 or 350 °C.", "cell": "1.19 nm², with 165 atoms in the slab and its layer, 1×1 k-points and a cutoff of 540 eV", "not_searched": ["The clean face's reaction HfI₄ → HfI₃* + I* wasn't searched here.", "The products of an attack at the O that anchors the inhibitor, with a ligand going to the face's Hf didn't keep their bonds as DFT relaxed them."], "whole_molecule": {"held_by": "no bond or hydrogen bond, going by distances", "shortest_distances_Å": {"its I to an inhibitor's H": 3.15}, "height_of_its_Hf_above_the_undisturbed_layer's_highest_heavy_atom_Å": 1.8, "bader_charge_of_the_bound_molecule_e": 0.04, "binding_energy_eV": {"r²SCAN+rVV10": -0.54, "rev-vdW-DF2": -0.48, "optB88-vdW": -0.74, "HSE06-D3(BJ)": -0.78, "ωB97M-V": -0.66, "spread": "0.30 eV (56%)"}, "vibrations": "estimated", "desorption": {"log10_rate_constant_per_second": {"r²SCAN+rVV10": [12.7, "at once", "at once"], "rev-vdW-DF2": ["at once", "at once", "at once"], "optB88-vdW": [10.3, 11.8, 12.7], "HSE06-D3(BJ)": [9.8, 11.4, 12.4], "ωB97M-V": [11.3, 12.5, "at once"]}}}}}, "precursor_on_a_layer_with_one_molecule_missing": {"Ru(0001)": {"note": "These take the layer as given, though r²SCAN+rVV10 doesn't show it to stay at 250 or 350 °C.", "cell": "1.57 nm², with 150 atoms in the slab and its layer, 2×2 k-points and a cutoff of 540 eV", "not_searched": ["No further reaction was searched, since in the learned potential the precursor reacts freely with the face itself."], "whole_molecule": {"held_by": "bonding of its Hf to the face's Ru and bonding of its I to the face's Ru", "shortest_distances_Å": {"its Hf to the face's Ru": 2.61}, "height_of_its_Hf_above_the_undisturbed_layer's_highest_heavy_atom_Å": -3.2, "bader_charge_of_the_bound_molecule_e": -0.08, "binding_energy_eV": {"r²SCAN+rVV10": -5.18, "rev-vdW-DF2": -4.55, "optB88-vdW": -4.46, "spread": "0.72 eV (14%)"}, "vibrations": "estimated", "desorption": {"log10_prefactor_per_second_at_250_C": 18.5, "log10_rate_constant_per_second": {"r²SCAN+rVV10": [-42.4, -30.8, -22.9], "rev-vdW-DF2": [-34.9, -24.7, -17.8], "optB88-vdW": [-33.8, -23.8, -17.0], "spread": [8.6, 7.0, 5.9]}}}, "fastest_reaction_by_r²SCAN+rVV10_at_250_C": {"equation": "HfI₄ → HfI₃* + I*", "doubts": ["Some of these results are doubtful; see the notes after them."], "sort": "scission of its Hf–I bond", "lengths_at_its_top_Å": {"Hf–I, parting": 3.26}, "reaction_energy_eV": {"r²SCAN+rVV10": -5.09, "rev-vdW-DF2": -4.41, "optB88-vdW": -4.25, "spread": "0.84 eV (17%)"}, "vibrations": "from the clean face and estimated", "log10_prefactor_per_second_at_250_C": 13.1, "notes_on_the_results": {"doubts": ["By r²SCAN+rVV10 at 250 °C its product mostly falls back, so its rate rests on the assumed further step, and would be higher if that is quicker, as when its parts move apart on the metal or one of them desorbs.", "Its saddle wasn't followed down to the reactants and the products."]}}}, "HfO₂": {"note": "These take the layer as given, though r²SCAN+rVV10 doesn't show it to stay at 250 or 350 °C.", "cell": "1.19 nm², with 145 atoms in the slab and its layer, 1×1 k-points and a cutoff of 540 eV", "doubts": ["Some of these results are doubtful; see the notes after them."], "not_searched": ["The clean face's reaction HfI₄ → HfI₃* + I* wasn't searched here.", "The products of an attack at the O that anchors the inhibitor, with a ligand going to the face's Hf didn't keep their bonds as DFT relaxed them."], "whole_molecule": {"held_by": "bonding of its Hf to the face's O", "shortest_distances_Å": {"its Hf to the face's O": 2.05}, "height_of_its_Hf_above_the_undisturbed_layer's_highest_heavy_atom_Å": -1.0, "bader_charge_of_the_bound_molecule_e": -0.04, "binding_energy_eV": {"r²SCAN+rVV10": -1.37, "rev-vdW-DF2": -1.17, "optB88-vdW": -1.54, "HSE06-D3(BJ)": -1.87, "ωB97M-V": -1.72, "spread": "0.70 eV (51%)"}, "vibrations": "estimated", "desorption": {"log10_prefactor_per_second_at_250_C": 18.9, "log10_rate_constant_per_second": {"r²SCAN+rVV10": [2.3, 5.5, 7.7], "rev-vdW-DF2": [4.8, 7.5, 9.3], "optB88-vdW": [0.4, 3.9, 6.3], "HSE06-D3(BJ)": [-3.6, 0.7, 3.6], "ωB97M-V": [-1.8, 2.2, 4.9], "spread": [8.4, 6.8, 5.7]}}}, "notes_on_the_results": {"doubts": ["Other bonds changed too, or an inhibitor was pushed up, and the energies include that."]}}}, "comparison": {"about": "These are calculated steps on ideal slabs, and no forecast of whether or where a film grows, even where the methods agree. A rule that we built on such steps called 22 of 50 published cases of selective deposition rightly (44%), where always saying “no selectivity” gets 25. What follows comes from the same states as the rates above. The precursor's uptake is how often an empty site gains it for at least a second. Where the bound molecule stays that long, every collision is assumed to count, less any that a calculated saddle before that state turns back. Otherwise it's the collisions times the chance of its likeliest reaction that leaves its central atom there. It has a range where a product can fall back or carry that atom off, or where the whole molecule, if it ignored its neighbours, would fill most sites but leaves within a second, as the further step that uses that state up takes a second or no time. Where r²SCAN+rVV10 has a by-product leave within that second, its calculated exit is the further step, and gives no range. By our own criterion the inhibitor stays where a lone molecule takes the layer's form within 100 s at 100 Pa, and then can't return to the gas within a second. A form that loses an H to a metal, or an acidic one to a bare metallic nitride's N or a metal's adsorbed O (whose hop to the metal is assumed), stays instead unless it's over 0.2 eV uphill in free energy, with that H adsorbed or gone as H₂ at 0.1 Pa, and always where we lack the H's energy. The layer is then taken to be complete, unless heat removes one of its molecules, or takes one over the top of a scission on a metal (other than a β hydrogen's), within a second, which may only thin it, and the precursor then has no rate. Nor has it where a form that wouldn't last crosses such a top, or loses one of two fragments other than H, sooner than it returns to the gas. Otherwise, where no form stays the surface is taken to be clean, though a few molecules may still break there, and where only another form does, whose layer wasn't calculated, the precursor has no rate. A layer is full by our own cut-off on what a further molecule gains, and a missing molecule's site is as it was before the inhibitor came. Further bonds, cross-links and reactions of a molecule's leftover ligands are left out, and only a few sorts of loss were searched. A form that has given off a by-product is assumed not to return, though on a hydroxylated oxide it might, by taking a neighbouring OH's proton.", "the_inhibitor's_fate": {"Ru(0001)": {"note": "These leave out a possible way of decomposing, which wasn't searched.", "r²SCAN+rVV10": ["stays but loses a further H", "thins or decomposes", "thins or decomposes"], "rev-vdW-DF2": ["thins or decomposes", "thins or decomposes", "thins or decomposes"], "optB88-vdW": ["stays but loses a further H", "thins or decomposes", "thins or decomposes"]}, "HfO₂": {"r²SCAN+rVV10": ["stays", "thins or decomposes", "thins or decomposes"], "rev-vdW-DF2": ["thins or decomposes", "thins or decomposes", "thins or decomposes"], "optB88-vdW": ["stays", "thins or decomposes", "thins or decomposes"], "HSE06-D3(BJ)": ["stays", "thins or decomposes", "thins or decomposes"], "ωB97M-V": ["stays", "stays", "thins or decomposes"]}}, "log10_of_the_precursor's_uptake_on_Ru(0001)_over_that_on_HfO₂": {"without the inhibitor": {"r²SCAN+rVV10": [0.0, 0.0, 0.0], "rev-vdW-DF2": [0.0, 0.0, 0.0], "optB88-vdW": [0.0, 0.0, 0.0], "spread": [0.0, 0.0, 0.0]}}, "at_250_C": {"the inhibitor": "By r²SCAN+rVV10, on Ru(0001) the inhibitor thins or decomposes, and on HfO₂ it thins or decomposes. On Ru(0001) heat removes a better-held molecule of the layer in about 10^-1 s (C₆H₁₅O₃Si* → C₆H₁₄O₃Si + H*, +2.1 eV), which may only thin it, as it's crowded. What that leaves can differ from the calculated gap. On HfO₂ heat removes a better-held molecule of the layer in very roughly 10^-1 s (C₅H₁₃O₃Si* + H* → C₅H₁₄O₃Si, +2.2 eV), which may only thin it, as it's crowded. What that leaves can differ from the calculated gap. On HfO₂ H₂O removes a better-held molecule of the layer in about 10^0 s (C₅H₁₃O₃Si* + H₂O → C₅H₁₄O₃Si + OH*, +0.9 eV), which may only thin it, as it's crowded. What that leaves can differ from the calculated gap. By ωB97M-V, on HfO₂ it stays.", "without the inhibitor": "By r²SCAN+rVV10, on Ru(0001) the precursor binds by 5.7 eV and stays, and is assumed to be taken up at every collision, which is an upper limit, as any barrier on its way in is left out. On HfO₂ the precursor binds by 2.9 eV and stays, and is assumed to be taken up at every collision, which is an upper limit, as any barrier on its way in is left out. Its calculated uptake is within tenfold on the two by all 3 methods. It's over 1 s⁻¹ on both by all 3 methods."}}}